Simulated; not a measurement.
{"formula": "Rb2PtNp3O12", "space_group": "R-3m", "property": "magnetic ground state among collinear orders", "method": {"name": "r²SCAN+U (U = 1 eV on Np)", "program": "dft", "known_error": "Our tests don't give its error for the magnetic order of a compound of Np or Pu, and it can choose the wrong order, or give one to a crystal that really has none."}, "notes": ["The moments are spins alone, and a site's is that within a sphere whose radius is about 0.4 of its atom's shortest bond.", "A label such as O1 counts that element's sites, in the structure's order.", "The values with spin–orbit coupling rest on a further run, with no atom moved and the spins started along c. All the others leave it out. A small change in an actinide's spin doesn't show that the coupling matters little.", "The moments on neptunium are the spins alone, without the orbital moment, which opposes the spin and is usually as large or larger. The real moments on neptunium, and their order, may be quite different, or they may vanish.", "With spin–orbit coupling a gap in r²SCAN+U is usually too narrow, so it needn't be nearer the real one than the gap without."], "caution": "Some of these results are doubtful; see the notes after them.", "values": {"magnetic_order": "ferrimagnetic", "kind_of_order_is_decided_in_this_method": false, "net_moment_μB_per_formula_unit": 1.0, "magnetisation_T": 0.037, "site_moments_μB": {"Np": [1.02, -1.04], "O1": [0.05, -0.05], "O2": [0.0, -0.07]}, "with_spin_orbit": {"sizes_of_spin_moments_μB": {"Np": 0.95}, "net_spin_moment_μB_per_formula_unit": 0.95}, "without_it_on_the_same_k_points": {"sizes_of_spin_moments_μB": {"Np": 1.03}, "net_spin_moment_μB_per_formula_unit": 1.0}, "list_of_orders": [{"order": "the ground state's order (spins opposed in 2/3 of the Np–Np pairs at 3.90 Å, 2/3 at 6.34 Å and 2/3 at 6.76 Å)", "energy_meV_per_magnetic_atom": -7.5}, {"order": "spins opposed in 2/3 of the Np–Np pairs at 3.90 Å, 2/3 at 6.34 Å and 1/3 at 6.76 Å", "energy_meV_per_magnetic_atom": -7.1}, {"order": "spins opposed in 2/3 of the Np–Np pairs at 3.90 Å, 1/3 at 6.34 Å and 1/3 at 6.76 Å", "energy_meV_per_magnetic_atom": -6.9}, {"order": "spins opposed in 2/3 of the Np–Np pairs at 3.90 Å, 1/3 at 6.34 Å and 2/3 at 6.76 Å", "energy_meV_per_magnetic_atom": -6.9}, {"order": "parallel spins", "energy_meV_per_magnetic_atom": 0}]}, "structure": {"cell": {"a": 7.801, "c": 17.779}, "sites": [["Rb", "6c", 0, 0, 0.3678], ["Pt", "3a", 0, 0, 0], ["Np", "9d", 0.5, 0, 0.5], ["O", "18h", 0.1235, 0.8765, 0.9402], ["O", "18h", 0.1274, 0.8726, 0.1943]], "relaxed_in": "r²SCAN+U (U = 1 eV on Np)", "starting_structure": "a calculated one from the Alexandria database"}, "ground_state": {"method": "r²SCAN+U", "program": "dft", "energy_above_hull_meV_per_atom": 39}, "notes_on_the_results": {"notes": ["By their coarse meshes of k-points, the list's energies can be several meV off.", "The magnetic order is undecided, since the lowest states are too close to rank with confidence. One of them has opposed spins and no net moment, and the values are for another. Spins are opposed in 2/3 of the Np–Np pairs at 3.90 Å.", "This is the lowest state found from seven collinear starts. The list's distances and energies, per Np, are from rougher runs with fewer k-points, on the structure relaxed from parallel spins. With the full k-points, and relaxed only where that promised a gain, this state lies 7.5 meV per Np below parallel spins. Relaxing this order promised next to no gain, so its structure is the one to which the parallel start relaxed. The gap depends on the order: in r²SCAN+U and on the same k-points, another state, with opposed spins and no net moment, has a gap that is 0.08 eV wider. The list leaves out further states, from +0.5 up.", "The electrons with a U may settle in several states, and this is the lowest that a search found in this cell."]}}